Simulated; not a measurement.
{"formula": "ScPd5Ga", "space_group": "P4/mmm", "property": "Bader charges", "method": {"name": "r²SCAN, with Bader's analysis of the density", "program": "our DFT code", "known_error": "In our tests on over 100 crystals, our DFT code's and VASP's mean charges of an element differed by 0.01 e in the median, and by about 0.3 e at most, in perchlorates, where our DFT code's match a calculation with all the electrons."}, "notes": ["Sites are numbered by element in the order of the structure's list, and are given only where an element's atoms differ by 0.05 e or more.", "A Bader charge is not an oxidation state: in a salt it's usually smaller, and in an alloy it also counts how the atoms share the space.", "Our own script averages the atoms' charges, and gives any maximum of the density on a bond between two like atoms of a non-metal or metalloid to those atoms.", "Electrons between the atoms, as in an electride, count as an atom's unless the density has a maximum there."], "values": {"mean_charges_e": {"Sc": 1.67, "Pd": -0.46, "Ga": 0.63}, "charges_of_unlike_sites_e": {"Pd1": -0.52, "Pd2": -0.44}, "mean_basin_volumes_Å3": {"Sc": 10.0, "Pd": 18.1, "Ga": 11.5}}, "structure": {"cell": {"a": 4.018, "c": 6.938}, "sites": [["Sc", "1a", 0, 0, 0], ["Pd", "1c", 0.5, 0.5, 0], ["Pd", "4i", 0, 0.5, 0.2831], ["Ga", "1d", 0.5, 0.5, 0.5]], "relaxed_in": "r²SCAN", "starting_structure": "a calculated one from the Alexandria database"}, "ground_state": {"method": "r²SCAN", "program": "our DFT code", "energy_above_hull_meV_per_atom": 47, "magnetic_order": "none"}, "run_times": {"this_property": ["Our DFT code, r²SCAN single point with Bader charges (7 atoms, 720 k-points): 20 s on 4 vCPUs (AMD EPYC)."]}}